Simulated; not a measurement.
{"formula": "Sr2Pd12P7", "space_group": "P-3", "property": "core-level shift in X-ray photoemission", "of": {"line": "Sr 3d", "reference": "strontium, in space group 225"}, "method": {"name": "r²SCAN without spin–orbit coupling, with a core electron lifted to the Fermi level on one atom in a supercell of 42 atoms, and the valence electrons relaxed (ΔSCF). Our own script subtracts the reference crystal's result", "program": "VASP 6.6.1", "known_error": "In our tests on 43 lines of metals it missed the measured shifts by 0.3 eV on average, and Pd's and Pt's in intermetallics were about 0.6 too high."}, "notes": ["A positive shift is a higher binding energy than the reference's. The initial-state part is from the level's depth in the ground state, and the screening part is positive where the hole is screened less well than in the reference. Satellites, vibrations and surfaces are left out.", "The level's depth is from the crystal's own cell, and the screening part from two runs of the supercell with the same settings, with the hole and without. There the hole's atom is a species of its own, and the others may have softer PAW files.", "The reference was calculated at its measured structure."], "structure": {"cell": {"a": 9.765, "c": 4.082}, "sites": [["Sr", "2d", "1/3", "2/3", 0.2491], ["Pd", "6g", 0.0576, 0.4352, 0.7487], ["Pd", "6g", 0.1021, 0.2462, 0.2629], ["P", "1a", 0, 0, 0], ["P", "6g", 0.1119, 0.7036, 0.7473]], "relaxed_in": "r²SCAN", "starting_structure": "a calculated one from the Alexandria database"}, "values": {"binding_energy_from_the_fermi_level_eV": 132.54, "binding_energy_shift_eV": -1.66, "initial_state_part_eV": -1.98, "screening_part_eV": 0.31, "counted_from": "the Fermi level", "reference_counted_from": "the Fermi level"}, "ground_state": {"method": "r²SCAN", "program": "our DFT code", "energy_above_hull_meV_per_atom": 24, "magnetic_order": "none"}, "run_times": {"this_property": ["VASP, r²SCAN ground state with its core levels, 2 runs: 19 s (1 atom, 16×16×16 k-mesh) and 9.6 min (21 atoms, 300 k-points) on 16 vCPUs (AMD EPYC).", "VASP, r²SCAN ΔSCF core-level binding energy from a ground state and a core-hole run, 2 runs: 9.1 min (42 atoms, 4×4×4 k-mesh) and 13 min (27 atoms, 16 k-points) on 16 vCPUs (Intel Xeon).", "Together these used 8.5 vCPU-hours.", "Its runs, timed or not, include those on its reference."]}}